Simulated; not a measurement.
{"formula": "La3NbO4Se2F2", "space_group": "Pnma", "property": "electronic permittivity and Born charges", "method": {"name": "HSE06 perturbation theory, with the ions held, on the structure from r²SCAN", "program": "dft", "known_error": "In our tests of HSE06 on 19 crystals without moments, the electronic permittivity was typically 2% from the measured one, and at worst 35% too low."}, "notes": ["The indices and the reflectance, at normal incidence, hold well below the gap and above the vibrations, and the polarisability is by Clausius and Mossotti's relation. A single permittivity is a mean over directions, and the single index and the reflectance follow from the mean electronic permittivity. The principal indices are listed lowest first, and the birefringence is their spread.", "Tensors have x along a and y in the plane of a and b, and a Born tensor is that of the atom at its site's listed position, with a row for each direction of the field. An element's sites are numbered in the structure's order.", "The remaining notes are on the crystal's structure and ground state.", "The gap in r²SCAN is typically 20 to 30% too narrow, by our tests."], "caution": "Some of these results are doubtful; see the notes after them.", "structure": {"cell": {"a": 11.357, "b": 4.006, "c": 18.173}, "sites": [["La", "4c", 0.004, 0.25, 0.1067], ["La", "4c", 0.0656, 0.25, 0.6987], ["La", "4c", 0.2938, 0.25, 0.9679], ["Nb", "4c", 0.1938, 0.25, 0.3046], ["O", "4c", 0.0547, 0.25, 0.2458], ["O", "4c", 0.282, 0.25, 0.3999], ["O", "4c", 0.3153, 0.25, 0.2398], ["O", "4c", 0.3277, 0.25, 0.8203], ["Se", "4c", 0.007, 0.25, 0.42], ["Se", "4c", 0.2851, 0.25, 0.5915], ["F", "4c", 0.0618, 0.25, 0.8314], ["F", "4c", 0.0692, 0.25, 0.9732]], "relaxed_in": "r²SCAN", "starting_structure": "a calculated one from the Materials Project"}, "values": {"electronic_permittivity": 5.06, "refractive_index": 2.25, "principal_refractive_indices": [2.204, 2.25, 2.29], "birefringence": 0.086, "reflectance_below_the_gap": 0.148, "electronic_polarisability_Å3_per_formula_unit": 28.4, "electronic_permittivity_tensor": [[5.06, 0, 0], [0, 5.25, 0], [0, 0, 4.86]], "born_charges_e": [{"site": "La1", "mean": 4.55, "tensor": [[5.24, 0, 0.19], [0, 4.21, 0], [-0.32, 0, 4.21]]}, {"site": "La2", "mean": 4.22, "tensor": [[4.18, 0, 0.04], [0, 4.3, 0], [0.56, 0, 4.19]]}, {"site": "La3", "mean": 3.95, "tensor": [[3.62, 0, -0.06], [0, 4.29, 0], [0.04, 0, 3.95]]}, {"site": "Nb", "mean": 6.5, "tensor": [[6.24, 0, -0.71], [0, 7.12, 0], [-0.84, 0, 6.14]]}, {"site": "O1", "mean": -2.63, "tensor": [[-2.97, 0, -0.59], [0, -1.99, 0], [-0.91, 0, -2.91]]}, {"site": "O2", "mean": -2.85, "tensor": [[-3.15, 0, -0.37], [0, -2.28, 0], [-0.46, 0, -3.13]]}, {"site": "O3", "mean": -2.84, "tensor": [[-3.55, 0, 1.97], [0, -2.04, 0], [2.42, 0, -2.91]]}, {"site": "O4", "mean": -3.04, "tensor": [[-1.65, 0, -0.31], [0, -5.66, 0], [-0.3, 0, -1.82]]}, {"site": "Se1", "mean": -2.27, "tensor": [[-2.25, 0, 0.14], [0, -2.35, 0], [0.12, 0, -2.19]]}, {"site": "Se2", "mean": -2.25, "tensor": [[-2.46, 0, -0.32], [0, -2.43, 0], [-0.3, 0, -1.88]]}, {"site": "F1", "mean": -1.68, "tensor": [[-1.29, 0, 0.37], [0, -1.76, 0], [0.21, 0, -2.0]]}, {"site": "F2", "mean": -1.68, "tensor": [[-1.97, 0, -0.46], [0, -1.4, 0], [-0.16, 0, -1.66]]}]}, "ground_state": {"method": "r²SCAN", "program": "dft", "energy_above_hull_meV_per_atom": 0, "magnetic_order": "none"}, "notes_on_the_results": {"notes": ["The structure's stability wasn't tested in HSE06. In r²SCAN a vibration at Γ is imaginary, at 37i cm⁻¹."]}, "run_times": {"this_property": ["HSE06 single point (48 atoms, 8 k-points): 58 s on 16 vCPUs (AMD EPYC).", "HSE06 DFPT permittivity and Born charges with their ground state (48 atoms, 8 k-points, further k-points of its own for the field's response): 8.3 min on 32 vCPUs (Intel Xeon).", "Together these used 4.7 vCPU-hours."]}}